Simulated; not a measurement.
{"formula": "Au5Al4", "space_group": "Immm", "property": "Bader charges", "method": {"name": "r²SCAN, with Bader's analysis of the density", "program": "our DFT code", "known_error": "In our tests on over 100 crystals, our DFT code's and VASP's mean charges of an element differed by 0.01 e in the median, and by about 0.3 e at most, in perchlorates, where our DFT code's match a calculation with all the electrons."}, "notes": ["Sites are numbered by element in the order of the structure's list, and are given only where an element's atoms differ by 0.05 e or more.", "A Bader charge is not an oxidation state: in a salt it's usually smaller, and in an alloy it also counts how the atoms share the space.", "Our own script averages the atoms' charges, and gives any maximum of the density on a bond between two like atoms of a non-metal or metalloid to those atoms.", "Electrons between the atoms, as in an electride, count as an atom's unless the density has a maximum there.", "The values leave out spin–orbit coupling."], "structure": {"cell": {"a": 3.274, "b": 8.279, "c": 10.952}, "sites": [["Au", "2a", 0, 0, 0], ["Au", "4g", 0, 0.3359, 0], ["Au", "4i", 0, 0, 0.2931], ["Al", "8l", 0, 0.3177, 0.3453]], "relaxed_in": "r²SCAN", "starting_structure": "a calculated one from the Alexandria database"}, "values": {"mean_charges_e": {"Au": -1.45, "Al": 1.81}, "charges_of_unlike_sites_e": {"Au1": -1.42, "Au2": -1.01, "Au3": -1.91}, "mean_basin_volumes_Å3": {"Au": 24.0, "Al": 7.2}}, "ground_state": {"method": "r²SCAN", "program": "our DFT code", "energy_above_hull_meV_per_atom": 88, "magnetic_order": "none"}, "run_times": {"this_property": ["Our DFT code, r²SCAN single point with Bader charges (9 atoms, 648 k-points): 33 s on 4 vCPUs (AMD EPYC)."]}}